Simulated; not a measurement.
{"formula": "Ni4Sb3As", "space_group": "P-6m2", "property": "Bader charges", "method": {"name": "r²SCAN, with Bader's analysis of the density", "program": "our DFT code", "known_error": "In our tests on over 100 crystals, our DFT code's and VASP's mean charges of an element differed by 0.01 e in the median, and by about 0.3 e at most, in perchlorates, where our DFT code's match a calculation with all the electrons."}, "notes": ["Sites are numbered by element in the order of the structure's list, and are given only where an element's atoms differ by 0.05 e or more.", "A Bader charge is not an oxidation state: in a salt it's usually smaller, and in an alloy it also counts how the atoms share the space.", "Our own script averages the atoms' charges, and gives any maximum of the density on a bond between two like atoms of a non-metal or metalloid to those atoms.", "Electrons between the atoms, as in an electride, count as an atom's unless the density has a maximum there.", "The values leave out spin–orbit coupling."], "structure": {"cell": {"a": 3.855, "c": 10.201}, "sites": [["Ni", "2g", 0, 0, 0.1273], ["Ni", "2g", 0, 0, 0.3817], ["Sb", "1c", "1/3", "2/3", 0], ["Sb", "2i", "2/3", "1/3", 0.2564], ["As", "1d", "1/3", "2/3", 0.5]], "relaxed_in": "r²SCAN", "starting_structure": "a calculated one, made by putting other elements into a structure from the Materials Project or the Crystallography Open Database and relaxing it with the learned potential PET-OMat"}, "values": {"mean_charges_e": {"Ni": -0.13, "Sb": 0.25, "As": -0.24}, "charges_of_unlike_sites_e": {"Ni1": -0.21, "Ni2": -0.04, "Sb1": 0.21, "Sb2": 0.26}, "mean_basin_volumes_Å3": {"Ni": 12.4, "Sb": 20.9, "As": 19.1}}, "ground_state": {"method": "r²SCAN", "program": "our DFT code", "energy_above_hull_meV_per_atom": 29, "magnetic_order": "none"}, "run_times": {"this_property": ["Our DFT code, r²SCAN single point with Bader charges (8 atoms, 845 k-points): 27 s on 4 vCPUs (AMD EPYC)."]}}